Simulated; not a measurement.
{"formula": "Ba2YIrO6", "space_group": "Fm-3m", "property": "magnetic ground state among collinear orders", "method": {"name": "r²SCAN", "program": "dft", "known_error": "On oxides and halides that come out as metals without a U in our tests, it told rightly whether a magnet has a net moment or is an antiferromagnet in 25 of 44, and gave moments to 32 of 38 that have no magnetic order."}, "notes": ["The moments are spins alone, and a site's is that within a sphere whose radius is about 0.4 of its atom's shortest bond. That holds only a third to three quarters of a 4d or 5d ion's spin.", "The values with spin–orbit coupling rest on a further run, with no atom moved and the spins started along c. All the others leave it out.", "Without a U, r²SCAN can turn an insulating oxide or halide with moments into a metal.", "The magnetic orders were compared without spin–orbit coupling, which is strong on Ir, and can change which is lowest.", "r²SCAN can give a metal moments that are too large, or that the real one lacks, and can choose the wrong order."], "caution": "Some of these results are doubtful; see the notes after them.", "structure": {"cell": {"a": 8.355}, "sites": [["Ba", "8c", 0.25, 0.25, 0.25], ["Y", "4a", 0, 0, 0], ["Ir", "4b", 0.5, 0.5, 0.5], ["O", "24e", 0.2649, 0, 0]], "relaxed_in": "r²SCAN", "starting_structure": "a calculated one from the Materials Project"}, "values": {"magnetic_order": "ferromagnetic", "kind_of_order_is_decided_in_this_method": true, "net_moment_μB_per_formula_unit": 2.0, "magnetisation_T": 0.16, "site_moments_μB": {"Ir": 0.85, "O": 0.12}, "spin_polarisation_at_fermi_level_percent": -100, "whole_band_gap_of_the_insulating_spin_eV": 3.49, "with_spin_orbit": {"sizes_of_spin_moments_μB": {"Ir": 0.75}, "net_spin_moment_μB_per_formula_unit": 1.76}, "without_it_on_the_same_k_points": {"sizes_of_spin_moments_μB": {"Ir": 0.85}, "net_spin_moment_μB_per_formula_unit": 2.0}, "list_of_orders": [{"order": "parallel spins", "energy_meV_per_magnetic_atom": 0}, {"order": "spins opposed in 1/4 of the Ir–Ir pairs at 5.91 Å", "energy_meV_per_magnetic_atom": 17.7}, {"order": "spins opposed in half of the Ir–Ir pairs at 5.91 Å", "energy_meV_per_magnetic_atom": 46}, {"order": "spins opposed in 2/3 of the Ir–Ir pairs at 5.91 Å", "energy_meV_per_magnetic_atom": 99}]}, "measured": ["Measurements find no magnetic order, down to 0.3 K, by muon spin rotation, on crushed single crystals (Hammerath et al., arXiv:1707.06027, 2017)."], "ground_state": {"method": "r²SCAN", "program": "dft", "energy_above_hull_meV_per_atom": 0}, "notes_on_the_results": {"notes": ["By their coarse meshes of k-points, the list's energies can be several meV off.", "The polarisation is averaged over about 0.1 eV, and is negative since it favours the minority spin.", "This is the lowest state found from nine collinear starts. The list's distances and energies, per Ir, are from rougher runs with fewer k-points, on the structure relaxed from parallel spins. With the full k-points, and relaxed only where that promised a gain, the best other state of short period lies 45 meV per Ir higher. An order that turns over less often, as with two layers up and two down, lies closer to parallel spins, at +21 meV per Ir with the full k-points, but isn't counted as the best other state. The list leaves out the state without moments, which lies at +280.", "The Ir ions lie on a symmetry axis and, by a rough count from the net moment, may have their d level partly filled. Uniform strains that split it led to no clearly lower state, but no run started from a Jahn–Teller distortion that alternates from ion to ion. So r²SCAN could have missed a gap that needs such a distortion, or an order of the orbitals or charges.", "It is a half-metal, with its gap in the majority spin.", "By the formula's charges, its Ir has four 5d electrons, and in an octahedron spin–orbit coupling usually leaves such an ion with no moment (J = 0). So the real crystal may well have no moments on Ir, and no order of them. In our tests K₂OsBr₆ and Ba₂YIrO₆ kept their moments even with the coupling, though both are really non-magnetic (Warzanowski et al., doi:10.1103/PhysRevB.108.125120, 2023; and Hammerath et al., arXiv:1707.06027, 2017)."]}}